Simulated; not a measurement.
{"step": "SiHOCH(CH2N(CH3)2)(CH3)* → SiOCH(CH2N(CH3)2)(CH3)* + H*", "face": "NiSi₂(111)", "about": "Part of a network of reactions for the thermal atomic layer deposition of NiSi2 on itself. The slab was cut from the crystal at rev-vdW-DF2's lattice (a = 5.437 Å), and is 10.9 Å thick, with its lowest 50% of atoms held and Si outermost. In rev-vdW-DF2 it had the lowest surface energy of 18 endings of 9 low-index faces that aren't polar, each in its smallest cell, at chemical potentials midway between those of the film's equilibria with its two neighbouring solids. In rev-vdW-DF2's tests of this slab with Cl, CO and an adatom, a finer k-mesh than the energies' moved an energy of adsorption by up to 0.02 eV (2.5%), a wider cell (where the site was the same) by 0.009 eV (1.1%), and more held layers by 0.01 eV (1.2%), where the percentages are of those energies' mean size.", "method": "Plane-wave PAW DFT in our DFT code. rev-vdW-DF2 made the structures and vibrations, from starts that learned potentials proposed, and r²SCAN+rVV10, optB88-vdW and RPBE are single points on those structures. optB88-vdW is close kin to rev-vdW-DF2, so their agreement shows little, and RPBE has no dispersion, so it binds large fragments too weakly. A star marks what is adsorbed. Each fragment is alone in its cell on a clean face, where a film that grows is crowded and rough. Energies are electronic, with no zero-point energy unless they say so. The slab is Ni36Si72, with its lowest 54 atoms held, in a cell of 1.15 nm² by 30 Å, with a dipole correction. Its k-mesh is 2×2 shifted for structures and 3×3 shifted for energies, which are extrapolated from a Gaussian smearing of 0.2 eV. Each energy had a search for lower electronic states. rev-vdW-DF2's also tested for a magnet, and the other methods have spin only where it found one. Wavenumbers are with the slab held still, so by the reduced mass the stretch of a bond to one of its atoms is too low, by up to about half where that atom is much the lighter. Reactants and products are each at their lowest found, and apart, from runs that aren't among those timed here. Atoms count as bonded within 1.22 times the sum of their covalent radii plus 0.1 Å, and hollows of different stacking aren't told apart.", "search": "The learned potential PET-MAD began 18 scans and 40 guesses with the bonds half made, and refined the lowest, which it also tried at 24 other places. Another learned potential climbed from 32 copies of the lowest tops. DFT tried 2 of the lowest paths, and a lower one may exist. Moves between sites and conformers are taken to be faster than the step. One calculator jumped between all these structures, which is the likely cause of any warning on its trajectory's energy.", "known_errors": ["Against 15 barriers of small molecules on Ru, Rh, Ir and NiAl, derived from measurements (three are those of functionals that match molecular beams, one of them RPBE), the mean absolute error was 0.41 eV (46% of the mean size) in rev-vdW-DF2, 0.50 (55%) in r²SCAN+rVV10, 0.35 (39%) in optB88-vdW and 0.16 (18%) in RPBE. On average rev-vdW-DF2 put the 7 from the gas 0.56 eV (77%) too low, the 5 splittings on the surface 0.29 eV (31%) too low and the 3 recombinations 0.28 eV (22%) too high. In rev-vdW-DF2, 29 differences between them of over 0.2 eV (0.87 on average) were 58% off, and 86% had the right sign. So rev-vdW-DF2 missed our pass mark (0.2 eV and 25%, with differences under 50% off and 85% right in sign). RPBE met it. Trends between faces are barely tested. No measured case had a halogen, a precursor or a large ligand, or was on Mo or a silicide.", "A random 162 steps were searched again on PET-MAD alone, about three times as hard and from another seed. In rev-vdW-DF2 its top was over 0.1 eV lower (about 14% of a typical barrier) in 24, and that much higher in 11. Only 10 of the lower ones were converged saddles that lead to the products, and those were at most 0.5 eV lower.", "As a test of the program alone, VASP made r²SCAN+rVV10 single points on the same structures for 1099 steps of smaller fragments without spin. Its barriers differed from our DFT code's by a mean 0.004 eV (0.6% of their mean size), and by at most 0.03."], "outcome": "The top is a saddle that was converged on DFT's forces, with a negative curvature along its mode. DFT relaxations from its two sides gave the structures before and after it. Those could stop at 0.05 eV/Å, so either may be a shelf and no true minimum.", "top_above_the_reactants_eV": {"rev-vdW-DF2": 0.28, "r²SCAN+rVV10": 0.32, "optB88-vdW": 0.31, "RPBE": 0.28, "range": "0.04 eV, 13% of their mean size (0.04 eV without RPBE)"}, "reaction_energy_eV": {"rev-vdW-DF2": -0.09, "r²SCAN+rVV10": -0.09, "optB88-vdW": -0.11, "RPBE": -0.01, "range": "0.10 eV, of values near zero (0.02 eV without RPBE)", "signs": "too near zero to tell"}, "rates": {"about": "By transition-state theory, at kT/h over the highest in free energy of the top and the two sides, with no tunnelling, diffusion or count of equivalent paths. Where two fragments meet, a constant is per site, and is to be multiplied by both coverages. The adsorbate's atoms vibrate harmonically on a rigid slab, with imaginary modes and those under 50 cm⁻¹ raised to that, which understates the entropy of what is loosely bound.", "°C": [200, 300, 400], "forward": {"rev-vdW-DF2_zero_point_change_to_the_top_eV": -0.1, "rev-vdW-DF2_prefactor_over_the_top_at_300_°C_per_s": "1.0e+13", "log10_rate_constant_per_s": {"rev-vdW-DF2": [11.1, 11.4, 11.7], "r²SCAN+rVV10": [10.6, 11.1, 11.4], "optB88-vdW": [10.7, 11.2, 11.5], "RPBE": [11.1, 11.5, 11.7], "range": [0.5, 0.4, 0.3], "range_without_RPBE": [0.5, 0.3, 0.3]}}, "backward": {"rev-vdW-DF2_zero_point_change_to_the_top_eV": -0.06, "rev-vdW-DF2_prefactor_over_the_top_at_300_°C_per_s": "1.0e+13", "log10_rate_constant_per_s": {"rev-vdW-DF2": [9.7, 10.3, 10.7], "r²SCAN+rVV10": [9.3, 10.0, 10.4], "optB88-vdW": [9.1, 9.8, 10.3], "RPBE": [10.6, 11.0, 11.3], "range": [1.5, 1.2, 1.0], "range_without_RPBE": [0.6, 0.5, 0.4]}}}, "in_rev-vdW-DF2": {"apart": {"SiHOCH(CH2N(CH3)2)(CH3)*": "N to 1 Si; Si to 1 Ni and 2 Si", "SiOCH(CH2N(CH3)2)(CH3)*": "N to 1 Si; O to 1 Si; Si to 1 Ni and 2 Si", "H*": "H to 1 Si"}, "along_the_path": {"before": {"eV_against_the_top_on_the_structures_mesh": -0.29, "parting_Si20–H21_Å": 1.5, "bonded": "N to 1 Si; Si to 1 Ni and 2 Si"}, "top": {"eV_against_the_top_on_the_structures_mesh": 0.0, "parting_Si20–H21_Å": 1.93, "bonded": "N to 1 Si; Si to 1 Ni and 2 Si; H to 1 Si"}, "after": {"eV_against_the_top_on_the_structures_mesh": -0.36, "parting_Si20–H21_Å": 3.23, "bonded": "N to 1 Si; Si to 1 Ni and 2 Si; H to 1 Si"}}, "at_the_top": {"bonds_to_the_slab_Å": {"N10–Si(s)": [2.22], "Si20–Si(s)": [2.37, 2.4], "Si20–Ni(s)": [2.49], "H21–Si(s)": [1.72]}, "own_bonds_Å": {"C1–C5": 1.52, "C5–C7": 1.52, "C7–N10": 1.5, "N10–C11": 1.48, "N10–C15": 1.49, "C5–O19": 1.44, "O19–Si20": 1.68}, "bader_charge_e": -0.16, "bader_charges_e": {"C1": 0.03, "C5": 0.48, "C7": 0.29, "N10": -1.03, "C11": 0.27, "C15": 0.27, "O19": -1.34, "Si20": 1.02}, "work_function_eV": {"clean": 4.74, "with_it": 3.67}, "d_band_centre_of_the_bonded_atoms_when_clean_eV": -2.67, "largest_move_of_a_slab_atom_Å": 0.16, "wavenumbers_cm-1": "690i 65 77 92 101 121 162 173 202 216 240 247 262 284 313 340 347 424 454 494 540 696 715 810 874 902 924 976 991 1030 1053 1072 1094 1137 1141 1173 1209 1267 1292 1350 1352 1364 1380 1402 1416 1422 1426 1434 1440 1441 1450 2856 2902 2916 2934 2943 2978 2991 3015 3015 3019 3021 3085", "structure_Å": "C1 0.00 0.00 3.76; H2 0.40 -0.08 4.78; H3 -0.85 0.70 3.75; H4 -0.37 -0.99 3.44; C5 1.08 0.46 2.79; H6 0.64 0.50 1.78; C7 1.55 1.87 3.14; H8 1.83 1.92 4.21; H9 0.69 2.54 2.98; N10 2.69 2.42 2.35; C11 2.72 3.88 2.63; H12 2.79 4.05 3.72; H13 3.58 4.33 2.13; H14 1.80 4.35 2.25; C15 3.99 1.86 2.80; H16 4.07 0.80 2.54; H17 4.80 2.42 2.30; H18 4.08 1.98 3.89; O19 2.18 -0.46 2.81; Si20 2.46 -1.38 1.43; H21 2.49 -3.31 1.40; Si(s) 2.53 2.13 0.16; Ni(s) 2.53 -0.07 -0.69; Si(s) 0.56 -1.31 0.00; Si(s) 4.47 -1.27 0.12; Si(s) 2.51 -4.42 0.09"}}, "run_times": ["a search for a fragment's poses with the learned potential PET-MAD (129 atoms): 1,197 s on 16 vCPUs (AMD EPYC).", "a search for a step's saddles with the learned potential PET-MAD (129 atoms): 2,435 s on 16 vCPUs (AMD EPYC).", "rev-vdW-DF2 search for a saddle and its ends in our DFT code, with the learned potential PET-MAD choosing the steps (129 atoms): 2,028 s on 16 vCPUs (Intel Xeon).", "rev-vdW-DF2 relaxation of a slab in our DFT code (108 atoms): 33 s on 16 vCPUs (AMD EPYC).", "rev-vdW-DF2 single point on a slab in our DFT code, with a search for lower electronic states, 3 runs (108 to 129 atoms): 26 to 370 s each on 16 vCPUs (AMD EPYC).", "r²SCAN+rVV10 single point on a slab in our DFT code, with a search for lower electronic states, 2 runs (108 to 129 atoms): 154 to 201 s each on 16 vCPUs (AMD EPYC).", "optB88-vdW single point on a slab in our DFT code, with a search for lower electronic states, 2 runs (108 to 129 atoms): 47 to 105 s each on 16 vCPUs (AMD EPYC, Intel Xeon).", "RPBE single point on a slab in our DFT code, with a search for lower electronic states, 2 runs (108 to 129 atoms): 34 to 52 s each on 16 vCPUs (AMD EPYC).", "searches for saddles and their ends with a learned potential, and not DFT (129 atoms): 32 s on one shared H100.", "rev-vdW-DF2 force constants of an adsorbate by finite differences in our DFT code, 4 runs (129 atoms): 639 to 1,991 s each on 16 vCPUs (AMD EPYC, Intel Xeon)."]}